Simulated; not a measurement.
{"formula": "Hf(HPO4)2·H2O", "space_group": "P2_1/c", "property": "point defect", "of": {"defect": "Tb on Hf's site"}, "method": {"name": "r²SCAN+rVV10 supercell at one k-point, searched from several starting structures in PBEsol, corrected for its size, and set against HSE06's band edges, with the 4f electrons of Tb held in the core, as many as Tb³⁺ has", "program": "VASP 6.6.1, with our DFT code for the band edges and the permittivity, and pydefect 0.10.1 for the correction", "known_error": "This sort of defect wasn't checked systematically, but donors' levels deeper than 0.1 eV were 0.4 eV from measured ones on average, and anion vacancies' 0.6 eV; any level at which the 4f shell of Tb gains or loses an electron is missing, and so is any charge that needs one; formation energies were 0.5 eV off for Schottky and Frenkel pairs, nearly all in halides, and a like calculation of neutral oxygen vacancies was 0.8 eV off."}, "notes": ["Charges from +1 to −1 were calculated, in a supercell of 128 atoms whose images lie 10.2 Å apart. There, at one mean-value k-point, away from Γ, VASP relaxed eight defect structures with PBEsol, and then, with r²SCAN+rVV10, the best at each charge that the defect held. A relaxation stops, often at its first step in the second functional, once it is predicted to gain under 4 meV more in the first or 8 meV in the second, and that gain is counted. One that runs out of steps may have up to 50 meV left. The size correction (after Kumagai and Oba) uses a static permittivity of 5.3 to 7.5 by axis.", "Only the nearest neighbours are listed, so longer bonds may be left out.", "The remaining notes are on the crystal's structure and ground state.", "The gap in r²SCAN+rVV10 is typically 20 to 30% too narrow, by our tests."], "caution": "Some of these results are doubtful; see the notes after them.", "values": {"stable_charges": null, "transition_levels": null}, "structure": {"cell": {"a": 8.872, "b": 5.125, "c": 16.065, "beta": 111.76}, "sites": [["Hf", "4e", 0.2412, 0.2498, 0.4892], ["H", "4e", 0.16, 0.1012, 0.2437], ["H", "4e", 0.2073, 0.6189, 0.2508], ["H", "4e", 0.3251, 0.77, 0.3305], ["H", "4e", 0.4286, 0.7416, 0.7302], ["P", "4e", -0.0057, 0.7502, 0.3845], ["P", "4e", 0.4779, 0.757, 0.6074], ["O", "4e", 0.0476, 0.0296, 0.9112], ["O", "4e", 0.0933, 0.2416, 0.7207], ["O", "4e", 0.1243, 0.1554, 0.5737], ["O", "4e", 0.138, 0.5642, 0.9068], ["O", "4e", 0.2719, 0.722, 0.7658], ["O", "4e", 0.3336, 0.5785, 0.5622], ["O", "4e", 0.3704, 0.1668, 0.908], ["O", "4e", 0.437, 0.0377, 0.5737], ["O", "4e", 0.4769, 0.2459, 0.7893]], "relaxed_in": "r²SCAN+rVV10", "starting_structure": "a calculated one from the Materials Project"}, "ground_state": {"method": "r²SCAN+rVV10", "program": "our DFT code", "energy_above_hull_meV_per_atom": 0, "magnetic_order": "none"}, "notes_on_the_results": {"notes": ["The band edges are HSE06's, by our DFT code, 7.7 eV apart. Aligned by the mean electrostatic potential, HSE06's valence-band top lies 0.85 eV below r²SCAN+rVV10's, and its conduction-band bottom 0.52 eV above r²SCAN+rVV10's, whose gap is 6.31 eV with the supercell's settings. These values leave out spin–orbit coupling, which narrows the ground state's gap by 0.05 eV. Unless it is said below, a deep level stays put while those edges move, so its depth changes by that edge's shift.", "The defect's levels aren't settled, since at a charge of +1 a run didn't finish or didn't settle.", "The study goes on without counting those runs of the defect, so none of the numbers below is settled. As the Fermi level rises through the gap, the defect's charge goes from 0 to −1. (0/−1) lies 2.04 eV above the valence-band top and 5.64 eV below the conduction-band bottom: its hole traps itself on a single O (one with 1 P and 1 Tb neighbours). That comes from the closed shell's own orbital, counted from the band edge, which avoids the self-interaction that spreads such a carrier. This level moves with that edge, so HSE06's shift is no part of its depth.", "At a charge of −1, it has 6 O at 2.21 to 2.29 Å, where Hf had 6 O at 2.04 to 2.08 Å. At a charge of 0 the defect has the trapped hole. 68% of its orbital is on one O, with 23% on another O nearby. The first O's bond to P, of 1.49 Å, lengthens by 0.07 Å, and its bond to Tb, of 2.21 Å, lengthens by 0.24 Å.", "Formation energy, not settled: 0.62 eV with the Fermi level in mid-gap (2.42 eV at the valence-band top and −3.22 eV at the conduction-band bottom), under the conditions of growth that favour the defect most, with chemical potentials, counted from the elements at 0 K, of −10.17 eV for Tb and −10.26 eV for Hf, in equilibrium with O₂ gas at 1000 K and 1 bar, solid (H₃PO₄)₂·H₂O from the Materials Project and solid TbPO₄ from the Materials Project. Where the energy is below zero, the defect would form until it had moved the Fermi level. The competing phases have Tb only as trivalent, so a real phase with another valence could raise the defect's least cost.", "At a charge of 0 the defect can capture an electron from the conduction-band bottom, which frees 5.64 eV. Its luminescence isn't settled, since its levels aren't, so these numbers are only for information. The atoms then move, by 4.6 amu^½ Å in mass-weighted distance, and give 1.90 eV to phonons, so the emission peaks at 3.74 eV. Of that relaxation, 0.36 eV is the correction for the cell's size, mostly for the ions' polarisation beyond it. The motion and its forces are only those within the cell. By the forces that set off that motion, the phonons' mean energy is 104 meV, and so the Huang–Rhys factor is 18. That makes the band 1.05 eV wide at half its height in the cold, and 1.07 eV at 300 K. The two states' parabolas cross 1.8 eV up, which is the classical barrier to capture without light. Any error in HSE06's gap passes into these energies.", "At a charge of +1 at least one starting structure didn't settle, or rearranged the whole cell, and is left out. The 4f electrons of Tb are held in the core, so any band edge, level or trapping that they would bring is left out."]}, "run_times": {"this_property": ["Our DFT code, r²SCAN single point, 2 runs (64 atoms): 12 s (18 k-points) and 21 s (60 k-points) on 16 vCPUs (AMD EPYC).", "Our DFT code, r²SCAN single point with band energies, 3 runs (64 atoms): from 10 s (30 k-points, bands at 4 k-points) to 25 s (18 k-points, bands at 21 k-points) on 16 vCPUs (AMD EPYC), summing to 55 s.", "Our DFT code, HSE06 single point with band energies (64 atoms, 8 k-points, bands at 1 k-point): 4.8 min on 16 vCPUs (AMD EPYC).", "Our DFT code, r²SCAN DFPT Γ-point phonons, permittivity and Born charges with their ground state (64 atoms, 18 k-points): 85 min on 16 vCPUs (AMD EPYC).", "pydefect, finite-size charge corrections, 16 runs: 2 to 5 s each on 4 vCPUs (AMD EPYC), summing to 46 s.", "Its runs, timed or not, include those on the perfect crystal, and any on an element, but not those behind its hull of competing phases."]}}